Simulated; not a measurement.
{"formula": "MgTi2MnIr2Ga2", "space_group": "P-4m2", "property": "Bader charges", "method": {"name": "r²SCAN, with Bader's analysis of the density", "program": "our DFT code", "known_error": "In our tests on over 100 crystals, our DFT code's and VASP's mean charges of an element differed by 0.01 e in the median, and by about 0.3 e at most, in perchlorates, where our DFT code's match a calculation with all the electrons."}, "notes": ["Sites are numbered by element in the order of the structure's list, and are given only where an element's atoms differ by 0.05 e or more.", "A Bader charge is not an oxidation state: in a salt it's usually smaller, and in an alloy it also counts how the atoms share the space.", "Our own script averages the atoms' charges, and gives any maximum of the density on a bond between two like atoms of a non-metal or metalloid to those atoms.", "Electrons between the atoms, as in an electride, count as an atom's unless the density has a maximum there.", "The values leave out spin–orbit coupling.", "The remaining notes are on the crystal's structure and ground state.", "r²SCAN can give a metal moments that are too large, or that the real one lacks, and can choose the wrong order."], "structure": {"cell": {"a": 4.417, "c": 6.033}, "sites": [["Mg", "1a", 0, 0, 0], ["Ti", "2g", 0, 0.5, 0.2566], ["Mn", "1c", 0.5, 0.5, 0.5], ["Ir", "1b", 0.5, 0.5, 0], ["Ir", "1d", 0, 0, 0.5], ["Ga", "2g", 0, 0.5, 0.7451]], "relaxed_in": "r²SCAN", "starting_structure": "a calculated one from the Open Quantum Materials Database"}, "values": {"mean_charges_e": {"Mg": 1.58, "Ti": 1.31, "Mn": 0.46, "Ir": -2.23, "Ga": -0.09}, "charges_of_unlike_sites_e": {"Ir1": -2.31, "Ir2": -2.15}, "mean_basin_volumes_Å3": {"Mg": 5.2, "Ti": 10.2, "Mn": 12.1, "Ir": 25.2, "Ga": 14.8}}, "ground_state": {"method": "r²SCAN", "program": "our DFT code", "energy_above_hull_meV_per_atom": 35, "magnetic_order": "antiferromagnetic"}, "run_times": {"this_property": ["Our DFT code, r²SCAN single point with Bader charges (16 atoms, 400 k-points, spin-polarised): 36 s on 16 vCPUs (AMD EPYC)."]}}